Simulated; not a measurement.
{"formula": "KB3H8", "space_group": "P2_1/m", "property": "Seebeck coefficient against doping and temperature", "of": {"carriers": "electrons"}, "method": {"name": "Boltzmann equation at a constant relaxation time, on r²SCAN's bands with spin–orbit coupling", "program": "The DFT code and BoltzTraP2 26.3.1", "known_error": "In our only tests with gaps over 1 eV in r²SCAN, on three oxides and TiCoSb, whose gaps reach 2.2 eV, it fell short of all 14 measured coefficients, typically by a third. Our checks add no k-points between the lines that a note describes, so a value can occasionally be off by several times what they show, above all where many bands cross near an edge, as in a supercell."}, "notes": ["Each mass is that of one parabolic band with as many electrons and the same conductivity or Seebeck coefficient.", "The values without an axis are for grains of all orientations side by side. In so low a symmetry the axes are the conductivity's principal ones, which are found anew at each doping and temperature.", "While one sign of carrier conducts, the coefficient depends on how the relaxation time changes with energy, and not on its length. The second set of values has scattering in proportion to the density of states, which in doped crystals missed measurements by more, nearly always falling short, and sometimes had the wrong sign.", "Doping only moves the Fermi level in the static crystal's bands, which is crude at 10²¹ per cm³. Phonon drag and polarons are left out, and whether the crystal can be so doped or so heated isn't calculated.", "The remaining notes are on the crystal's structure and ground state.", "The gap in r²SCAN is typically 20 to 30% too narrow, by our tests."], "caution": "Some of these results are doubtful; see the notes after them.", "values": {"net_doping_per_cm3": [1e+18, 1e+19, 1e+20, 1e+21], "seebeck_coefficient_microvolt_per_K": {"300 K": [-685, -488, -294, -126], "600 K": [-770, -572, -374, -182], "900 K": [-807, -609, -410, -214]}, "seebeck_coefficient_with_scattering_by_density_of_states_microvolt_per_K": {"300 K": [-604, -407, -218, -86], "600 K": [-721, -523, -328, -152], "900 K": [-779, -580, -383, -195]}, "seebeck_coefficient_by_axis_microvolt_per_K": {"best conducting": {"300 K": [-684, -486, -293, -123], "600 K": [-765, -567, -369, -175], "900 K": [-817, -618, -420, -225]}, "second": {"300 K": [-678, -481, -288, -126], "600 K": [-776, -577, -380, -191], "900 K": [-801, -603, -405, -208]}, "third": {"300 K": [null, null, null, -131], "600 K": [-770, -572, -374, -178], "900 K": [-800, -602, -403, -204]}}, "conductivity_over_relaxation_time_1e18_per_ohm_m_s": {"300 K": [0.019, 0.19, 1.9, 16], "600 K": [0.015, 0.15, 1.5, 14], "900 K": [0.013, 0.13, 1.3, 12]}, "conductivity_over_relaxation_time_by_axis_1e18_per_ohm_m_s": {"best conducting": {"300 K": [0.023, 0.23, 2.3, 20], "600 K": [0.018, 0.18, 1.8, 17], "900 K": [0.015, 0.15, 1.5, 15]}, "second": {"300 K": [0.022, 0.22, 2.1, 18], "600 K": [0.017, 0.17, 1.7, 16], "900 K": [0.015, 0.15, 1.5, 14]}, "third": {"300 K": [null, null, null, 12], "600 K": [0.011, 0.11, 1.1, 10], "900 K": [0.0092, 0.092, 0.91, 8.6]}}, "fermi_level_above_the_conduction_band_bottom_eV": {"300 K": [-0.14, -0.08, -0.01, 0.07], "600 K": [-0.34, -0.22, -0.1, 0.04], "900 K": [-0.56, -0.38, -0.2, -0.01]}, "conductivity_mass_in_electron_masses": {"300 K": [1.5, 1.5, 1.5, 1.7], "600 K": [1.8, 1.8, 1.8, 2.0], "900 K": [2.1, 2.1, 2.1, 2.3]}, "seebeck_mass_in_electron_masses": {"300 K": [4.4, 4.4, 4.5, 4.8], "600 K": [4.3, 4.3, 4.3, 4.1], "900 K": [3.8, 3.8, 3.8, 3.6]}, "highest_power_factor_over_relaxation_time_1e10_W_per_m_K2_s": {"300 K": 27, "600 K": 47, "900 K": 57}, "doping_at_that_power_factor_per_cm3": {"300 K": 7e+20, "600 K": 1e+21, "900 K": 1e+21}, "seebeck_coefficient_at_that_power_factor_microvolt_per_K": {"300 K": -149, "600 K": -182, "900 K": -214}, "gap_of_these_bands_eV": 6.55}, "structure": {"cell": {"a": 5.204, "b": 8.036, "c": 5.648, "beta": 93.39}, "sites": [["K", "2e", 0.2301, 0.25, 0.3969], ["B", "2e", 0.6265, 0.25, 0.948], ["B", "4f", 0.2097, 0.6383, 0.2683], ["H", "2e", 0.3948, 0.25, 0.9264], ["H", "2e", 0.7154, 0.25, 0.1496], ["H", "4f", -0.0051, 0.5845, 0.2305], ["H", "4f", 0.329, 0.5741, 0.1034], ["H", "4f", 0.3224, 0.5874, 0.4464]], "relaxed_in": "r²SCAN", "starting_structure": "a measured one from the Crystallography Open Database"}, "ground_state": {"method": "r²SCAN", "program": "dft", "energy_above_hull_meV_per_atom": 55, "magnetic_order": "none"}, "notes_on_the_results": {"notes": ["The bands have a gap of 6.55 eV, against a gap of 6.55 eV without spin–orbit coupling.", "Within 0.3 eV of their bottom, the conduction bands have minima at a point near k = (0.32, 0.42, −0.42) (2 valleys), at the zone-boundary point k = (0.5, 0, −0.5) (one valley, 0.04 eV higher), at a point near k = (0.5, 0.17, 0) (2 valleys, 0.06 eV higher), at a point near k = (0.18, 0, −0.21) (2 valleys, 0.25 eV higher) and further off at other points. Here k is in the reciprocal axes of the conventional cell. Valleys with a barrier of under 15 meV between them count as one. Where two bands cross, the interpolation can make the crossing look like a valley.", "The sums count the calculated bands' states within 1.2 eV of the band edges, with BoltzTraP2's limit on the Fermi function's argument (fd._FD_XMAX) set to 60. For the second set, our script finds the mean squared velocity at each energy in bins of 0.005 meV, on up to eight randomly shifted k-meshes.", "BoltzTraP2 interpolated the bands from 991 k-points that symmetry leaves distinct, and misses further points near the edges by about 1 meV. The crystal's lattice planes lie up to 8.0 Å apart, so each k-point near a band edge was put on a line of 12 across the zone, at right angles to those planes. As a check, the sums were repeated with lines of half as many, and with a Fourier series that is smoother from one line to the next, each time with other random shifts. That changes the given tables of Seebeck coefficients and conductivities by 4% or less, with a coefficient's size taken as at least 86 μV/K and at most 500. Any that it changes by over 5%, or doesn't give, is null, as is an axis's coefficient wherever its conductivity is. So is any mass or power factor that rests on one, or itself changes by over 10%, or whose best doping isn't settled.", "The highest power factor is sought among the dopings of 10¹⁷ to 10²¹ per cm³ that give the coefficient the carriers' own sign, and leave the Fermi level within 0.5 eV of the gap. At 600 and 900 K it is still rising at one of those limits."]}, "run_times": {"this_property": ["r²SCAN+SOC single point with band energies, 3 runs (24 atoms, 36 k-points): from 6 s (bands at 58 k-points) to 56 s (bands at 275 k-points) on 16 vCPUs, summing to 68 s.", "r²SCAN+SOC single point with band energies, 3 runs (24 atoms, 36 k-points): from 33 s to 2.5 min (both of those: bands at 217 k-points) on 16 vCPUs (Intel Xeon), summing to 3.7 min.", "BoltzTraP2, band interpolation and Boltzmann transport, 3 runs (24 atoms, 12 bands): from 22 s (599 irreducible k-points) to 26 s (991 irreducible k-points) on 4 vCPUs (AMD EPYC), summing to 72 s.", "BoltzTraP2, band interpolation and search for valleys (24 atoms, 12 bands, 345 irreducible k-points): 4 s on 4 vCPUs (Intel Xeon).", "Together these used 82 vCPU-minutes."]}}